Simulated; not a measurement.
{"formula": "LiAcOsH6", "space_group": "P-6m2", "property": "relaxed structure and formation energy", "method": {"name": "r²SCAN", "program": "dft", "known_error": "On compounds other than oxides and halides in our tests, it missed measured formation enthalpies by 0.06 eV per atom and volumes by 1.6% on average."}, "notes": ["A learned potential took the relaxation's first steps, and DFT finished it. No distortion of lower symmetry was looked for, except any that an order of spins or orbitals brings, so the crystal may be unstable against one.", "The values with spin–orbit coupling rest on a further run, with no atom moved. All the others leave it out. The states at the Fermi level that it has with the coupling are averaged over about 0.1 eV.", "The hull is built from a list of measured and predicted phases of these elements, in the same method. Most of those were relaxed by a learned potential and then loosely by DFT, which in a few left the potential's cell as it was.", "In our tests the cohesive energies of 22 transition metals missed by 0.4 eV per atom on average, and a compound carries its elements' errors in proportion.", "The formation energy leaves out zero-point energy, which matters with so much hydrogen.", "The formation energy is relative to bcc Li, fcc Ac, hcp Os and H₂ molecules.", "Our list of phases has no other structure of this formula, so none was compared.", "Actinium has no stable isotope, so this crystal is radioactive.", "With spin–orbit coupling a gap in r²SCAN is usually too narrow, so it needn't be nearer the real one than the gap without."], "caution": "Some of these results are doubtful; see the notes after them.", "structure": {"cell": {"a": 4.847, "c": 4.582}, "sites": [["Li", "1a", 0, 0, 0], ["Ac", "1d", "1/3", "2/3", 0.5], ["Os", "1e", "2/3", "1/3", 0], ["H", "6n", 0.8158, 0.1842, 0.2473]], "relaxed_in": "r²SCAN", "before_relaxation": {"source": "a calculated one from the Alexandria database", "space_group": "P-6m2", "cell": {"a": 4.835, "c": 4.547}, "sites": [["Li", "1a", 0, 0, 0], ["Ac", "1d", "1/3", "2/3", 0.5], ["Os", "1e", "2/3", "1/3", 0], ["H", "6n", 0.8165, 0.1835, 0.2526]]}}, "values": {"formation_energy_eV_per_atom": -0.454, "energy_above_hull_meV_per_atom": 66, "cohesive_energy_eV_per_atom": 3.48, "band_gap_eV": 0.23, "gap_is_direct": false, "least_direct_gap_eV": 0.61, "density_g_per_cm3": 7.67, "volume_Å3_per_atom": 10.36, "magnetic_order": "none", "formation_energy_with_spin_orbit_eV_per_atom": -0.455, "band_gap_with_spin_orbit_eV": 0.0, "states_at_fermi_level_with_spin_orbit_per_eV_per_atom": 0.04, "dimensions_of_bonding": 3, "is_polar": false, "nearest_neighbours_Å": {"Os–H": 1.69, "Li–H": 1.92, "Ac–H": 2.69}, "neighbours": {"Li": "6 H at 1.92 Å [LiH₆ trigonal prism]", "Ac": "12 H at 2.69 Å, 6 Li at 3.62 Å and 6 Os at 3.62 Å", "Os": "6 H at 1.69 Å, 3 Li at 2.80 Å and 6 Ac at 3.62 Å [OsH₆ trigonal prism]", "H": "1 Os at 1.69 Å, 1 Li at 1.92 Å and 2 Ac at 2.69 Å"}, "lowest_mixture_of_other_formulas": [{"formula": "AcOsH5", "space_group": "Cmcm", "share_of_atoms": 0.583, "formation_energy_eV_per_atom": -0.515, "structure_is_by_analogy": true}, {"formula": "Li4OsH6", "space_group": "R-3c", "share_of_atoms": 0.306, "formation_energy_eV_per_atom": -0.474, "structure_is_from": "the Materials Project"}, {"formula": "AcH3", "space_group": "Fm-3m", "share_of_atoms": 0.111, "formation_energy_eV_per_atom": -0.675, "structure_is_from": "the Materials Project"}], "energy_above_that_mixture_meV_per_atom": 66}, "notes_on_the_results": {"notes": ["With a gap as narrow as this crystal's, r²SCAN can put the wrong valley lowest, as it does in Ge.", "Through its 6 H, Li shares edges with 6 Ac and 3 Os. Through its 12 H, Ac shares edges with 6 Li, 6 Ac and 6 Os. Through its 6 H, Os shares edges with 3 Li and 6 Ac.", "No moments survive from a start with parallel spins.", "The band gap is indirect, from M to H. The least direct gap lies at H.", "With spin–orbit coupling it has no gap, as the valence and conduction bands overlap by at least 0.09 eV.", "In r²SCAN, a gap as narrow as this crystal's is often half the real one, or less."]}, "run_times": {"relaxation_and_ground_state": ["The learned potential PET-MAD, first guess at the structure, which DFT may not use (9 atoms): 13 s on 4 vCPUs (AMD EPYC).", "r²SCAN single point, 5 runs (9 atoms): from 6 s (150 k-points, light settings) to 19 s (5×5×5 k-mesh, spin-polarised) on 4 vCPUs (Intel Xeon), summing to 55 s.", "r²SCAN relaxation (9 atoms, 252 k-points, 7 steps): 51 s on 4 vCPUs (Intel Xeon).", "r²SCAN single point with band energies, 3 runs (9 atoms, 7×7×7 k-mesh): from 11 s (bands at 25 k-points) to 17 s (bands at 133 k-points) on 4 vCPUs (Intel Xeon), summing to 39 s.", "r²SCAN+SOC single point with band energies (9 atoms, 150 k-points, bands at 10 k-points): 23 s on 4 vCPUs (Intel Xeon).", "r²SCAN+SOC single point with density of states (9 atoms, 252 k-points, 2,016-point k-mesh for the density of states): 24 s on 16 vCPUs (Intel Xeon).", "Together these used 18 vCPU-minutes."]}}